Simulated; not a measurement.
{"property": "how strain changes a hop's barrier", "host": "zircon-type ZrSiO4", "formula": "ZrSiO4", "defect": "an interstitial Pd", "symbol": "Pd_i", "method": "Plane-wave PAW DFT, in a supercell of 180 sites with one k-point away from Γ, Gaussian smearing of 0.01 eV and no symmetry, at 0 K and without vibrations, dispersion or spin–orbit coupling. The starts are the lowest form and the highest saddle of the lowest path for long-range travel that a search with elastic bands had found in r²SCAN, without strain and with an older build. r²SCAN relaxed the atoms to 0.005 eV/Å without strain, and to 0.01 at each strain of the series. The saddle, to twice those forces, came from a minimum-mode search that tested its curvature and order once but not its ends, and was mostly followed by relaxations across that mode and our own Newton steps along it. HSE06 and PBEsol each moved the atoms again, without strain. Each method has its own lattice and elastic constants, and its cutoff's middle is 570 eV in r²SCAN, 510 eV in HSE06 and 510 eV in PBEsol. Each relaxed cell was searched for lower electronic states. A strained one starts from the unstrained structure and magnetic order, so another form may come lower under strain. Dipoles come from the stress less the perfect supercell's, averaged over the defect's own symmetry.", "known_error": "This kind missed its check against measurements. The main methods missed five measured migration volumes, all small, by 93% of their mean size on average. Only one was in a host with a gap, germanium, where r²SCAN has the right sign but over twice the size. No saddle's anisotropy was checked. A migration volume can depend on the supercell's size, mostly in oxides and Ge. In r²SCAN a larger supercell changed 13 of 77 migration volumes by over 10% and 0.5 Å³, with a median of 19% among those. Ten of them were among the 32 in oxides, and two among the five in Ge.", "definitions": "Strain and stress are positive in tension. The conventional cell's a lies along x and its b in the plane of x and y, and tensors are listed as xx, yy, zz, yz, xz and xy. The elastic dipole is minus the formation energy's slope in the strain, with the atoms' chemical potentials fixed. The relaxation volume is that energy's slope in the pressure, where 1 Å³ is 6.24 meV/GPa. It's the crystal's change of volume at a fixed number of sites. An atom's listed neighbours are only its nearest, and may leave out bonds that are over about a tenth longer. The barrier is the saddle's energy over the lowest form's, which needn't lie beside it, and leaves out the defect's formation. The migration dipole is the saddle's less the mean over the lowest form's orientations, and a positive migration volume means that pressure raises the barrier. Under biaxial strain the crystal is a film on the named plane with a free face, and under uniaxial stress a bar along the named direction with free sides, both by linear elasticity. Slopes are for the printed orientation under each equivalent plane or direction. The series takes at each sign the one that lowers the energy most, as if the defect could turn, and does so for the form and the saddle separately, so it gives the easiest copy of this hop, which needn't be enough for long-range travel. The barrier's slopes hold only while a strain splits the lowest form's orientations by less than kT.", "notes": ["Another saddle on the path lay within 0.15 eV of this one, and could become the highest under strain.", "This charge needn't be the stable one at a given Fermi level.", "Without strain, one such path runs only along one line, or any equivalent one, and the search found none as low that spreads further.", "At a biaxial strain of +2% in r²SCAN, the lowest form may have changed its form, as an atom moved 0.43 Å."], "host_crystal": {"space_group": "I4_1/amd", "a_b_c_Å": {"r²SCAN": [6.623, 6.623, 5.988], "HSE06": [6.616, 6.616, 5.966], "PBEsol": [6.616, 6.616, 5.976]}, "volume_per_atom_Å3": {"r²SCAN": 10.94, "HSE06": 10.88, "PBEsol": 10.9}, "bulk_modulus_GPa": {"r²SCAN": 223, "HSE06": 223, "PBEsol": 217}, "elastic_constants_in_r²SCAN_GPa": {"C11": 417, "C12": 66, "C13": 154, "C33": 480, "C44": 110, "C66": 49}, "band_gap_eV": {"r²SCAN": 5.24, "HSE06": 6.49, "PBEsol": 4.7}, "gap_under_pressure_meV_per_GPa": {"r²SCAN": 27.6, "HSE06": 27.5, "PBEsol": 25.8}}, "lowest_form": {"charge": 0, "net_spin_μB": 0, "structure_in_r²SCAN": {"point_group_within_0.1_Å": "1", "in_words": "One Pd lies between the sites, with 2 O at 2.05 to 2.11 Å, 1 Si at 2.36 Å, 2 O at 2.39 to 2.41 Å, 1 Si at 2.56 Å, 1 Zr at 2.61 Å and 1 Zr at 2.76 Å. The host's other largest moves are O by 0.48 Å.", "nearest_atoms_Å": ["Pd 0.00 0.00 0.00", "O -1.99 0.36 -0.31", "O 2.06 0.34 0.31", "Si -1.56 1.58 0.80", "O 0.59 -2.01 -1.16", "O -0.29 -2.05 1.23", "Si 1.85 1.60 -0.76", "Zr -1.60 -1.91 -0.75", "Zr 1.85 -1.90 0.79"]}, "Bader_charges_and_volumes_in_r²SCAN": "Pd +0.00 e and 15.5 Å³; the perfect host's O -1.52 e and 13.3 Å³; the perfect host's Si +3.32 e and 2.8 Å³; the perfect host's Zr +2.77 e and 9.6 Å³", "elastic_dipole_eV": {"r²SCAN": [15.0, 17.7, 12.2, 0.5, -0.6, 0.1], "HSE06": [14.8, 17.6, 11.8, 0.0, -0.7, 0.0], "PBEsol": [12.7, 16.1, 12.0, 0.0, -0.6, 0.0]}, "relaxation_volume_Å3": {"r²SCAN": 11.1, "HSE06": 11.0, "PBEsol": 10.3}}, "saddle": {"charge": 0, "net_spin_μB": 0, "structure_in_r²SCAN": {"point_group_within_0.1_Å": "2", "in_words": "One Pd lies between the sites, with 4 O at 2.16 to 2.26 Å, 1 Si at 2.45 Å, 1 Zr at 2.55 Å and 2 Zr at 2.82 to 2.83 Å. The host's other largest moves are O by 0.37 Å, O by 0.37 Å, O by 0.33 Å and O by 0.32 Å.", "nearest_atoms_Å": ["Pd 0.00 0.00 0.00", "O 0.39 2.07 -0.48", "O -2.07 -0.39 0.48", "O 1.90 -0.49 1.11", "O 0.50 -1.90 -1.11", "Si 1.73 -1.73 0.00", "Zr -1.80 1.81 0.00", "Zr -1.75 -1.63 -1.50", "Zr 1.63 1.75 1.51"]}, "Bader_charges_and_volumes_in_r²SCAN": "Pd +0.06 e and 15.1 Å³", "elastic_dipole_eV": {"r²SCAN": [16.2, 16.2, 11.4, -0.3, -0.3, -2.3], "HSE06": [15.9, 15.9, 11.1, -0.2, -0.2, -2.4], "PBEsol": [14.2, 14.2, 10.8, -0.1, -0.1, -2.6]}, "relaxation_volume_Å3": {"r²SCAN": 10.9, "HSE06": 10.7, "PBEsol": 9.9}}, "hop": {"largest_moves_between_its_ends": "Pd by (0.2, 0.2, 0.8) Å", "barrier_eV": {"r²SCAN": 0.06, "HSE06": 0.03, "PBEsol": 0.12}, "migration_dipole_eV": {"r²SCAN": [-0.1, -0.1, -0.9, -0.3, -0.3, -2.3], "HSE06": [-0.4, -0.4, -0.7, -0.2, -0.2, -2.4], "PBEsol": [-0.2, -0.2, -1.2, -0.1, -0.1, -2.6]}, "migration_volume_Å3": {"r²SCAN": -0.2, "HSE06": -0.3, "PBEsol": -0.3}, "slopes_of_the_barrier": {"meV_per_%_of_biaxial_strain": {"(0 0 1)": {"r²SCAN": -3, "HSE06": 3, "PBEsol": -3}}, "meV_per_%_of_strain_under_uniaxial_stress": {"[1 0 0], [0 1 0]": {"r²SCAN": -1, "HSE06": 2, "PBEsol": -1}}}, "classical_rates_with_an_assumed_prefactor_of_1e13_per_s": {"at_400_°C": "A method's barrier is under 3 kT, so such a rate doesn't apply."}}, "agreement_of_the_methods": "Each of the defect's volumes and slopes has 3 methods. Of the 2 that aren't close to zero, they agree on every sign, and their range is a median 8% of the largest size.", "series_in_r²SCAN": {"hydrostatic_pressure": {"volume_change_%": [-1.5, 0.0, 1.5], "pressure_GPa": [3.48, 0.0, -3.21], "lowest_form": {"change_in_formation_energy_meV": [233, 0, -232], "mean_distance_from_Pd_to_its_2_nearest_O_Å": [2.073, 2.08, 2.088]}, "saddle": {"change_in_formation_energy_meV": [228, 0, -229], "mean_distance_from_Pd_to_its_4_nearest_O_Å": [2.206, 2.211, 2.218]}, "barrier_eV": [0.058, 0.063, 0.066]}, "biaxial_strain_on_(0 0 1)": {"strain_%": [-2.0, -1.0, 0.0, 1.0, 2.0], "stress_GPa": [-8.51, -4.05, 0.0, 3.64, 6.89], "volume_change_per_unit_strain": 1.36, "lowest_form": {"change_in_formation_energy_meV": [494, 247, 0, -250, -514], "mean_distance_from_Pd_to_its_2_nearest_O_Å": [2.053, 2.064, 2.08, 2.099, 2.191]}, "saddle": {"change_in_formation_energy_meV": [494, 249, 0, -255, -517], "mean_distance_from_Pd_to_its_4_nearest_O_Å": [2.197, 2.203, 2.211, 2.222, 2.234]}, "barrier_eV": [0.063, 0.065, 0.063, 0.058, 0.06]}, "uniaxial_stress_along_[1 0 0]_unless_another_is_named": {"strain_%": [-1.0, 0.0, 1.0], "stress_GPa": [-3.81, 0.0, 3.53], "volume_change_per_unit_strain": 0.65, "lowest_form": {"direction": ["[1 0 0]", null, "[0 1 0]"], "change_in_formation_energy_meV": [102, 0, -136], "mean_distance_from_Pd_to_its_2_nearest_O_Å": [2.064, 2.08, 2.082]}, "saddle": {"change_in_formation_energy_meV": [119, 0, -122], "mean_distance_from_Pd_to_its_4_nearest_O_Å": [2.208, 2.211, 2.217]}, "barrier_eV": [0.08, 0.063, 0.077]}}, "run_times": ["r²SCAN relaxation and search for lower states of the perfect supercell, in the DFT code (180 atoms): 416 s on 8 vCPUs (AMD EPYC).", "r²SCAN relaxation and search for lower states, in the DFT code (181 atoms): 573 s on 8 vCPUs (AMD EPYC 9755).", "r²SCAN relaxations and searches for lower states under strain of the perfect supercell, in the DFT code, 4 runs (180 atoms): 612 to 976 s each on 8 vCPUs (AMD EPYC).", "r²SCAN relaxations and searches for lower states under strain, in the DFT code (181 atoms): 3,608 s on 8 vCPUs (AMD EPYC 9755).", "r²SCAN saddle search and search for lower states, in the DFT code (181 atoms): 1,271 s on 8 vCPUs (AMD EPYC 9755).", "r²SCAN saddle searches and searches for lower states under strain, in the DFT code (181 atoms): 2,770 s on 8 vCPUs (AMD EPYC 9755).", "HSE06 relaxation and search for lower states of the perfect supercell, in the DFT code (180 atoms): 40 s on one H100.", "HSE06 relaxation and search for lower states, in the DFT code (181 atoms): 67 s on one H100.", "HSE06 saddle search and search for lower states, in the DFT code (181 atoms): 38 s on one H100.", "PBEsol relaxation and search for lower states of the perfect supercell, in the DFT code (180 atoms): 130 s on 8 vCPUs (AMD EPYC).", "PBEsol relaxation and search for lower states, in the DFT code (181 atoms): 253 s on 8 vCPUs (AMD EPYC 9755).", "PBEsol saddle search and search for lower states, in the DFT code (181 atoms): 244 s on 8 vCPUs (AMD EPYC 9755)."]}